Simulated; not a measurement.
{"formula": "RbTl4F12", "space_group": "Im-3m", "property": "relaxed structure and formation energy", "method": {"name": "r²SCAN", "program": "our DFT code", "known_error": "On oxides and halides in our tests, it missed measured formation enthalpies by 0.07 eV per atom and volumes by 1% on average. Its competing phases and elements may have used any of our builds. Put on one zero, their energies agreed within 0.13 meV per atom in nine of ten, but about one magnetic run in fifty ended in another state."}, "notes": ["A learned potential took the relaxation's first steps, and DFT finished it. No distortion of lower symmetry was looked for, except any that an order of spins or orbitals brings, so the crystal may be unstable against one.", "The values with spin–orbit coupling rest on a further run, with no atom moved. All the others leave it out. In our tests on six compounds, our DFT code and VASP differed by 0.01 eV per atom on average in the coupling's effect on the formation energy.", "The hull is built from a list of measured and predicted phases of these elements, in the same method. Most of those were relaxed by a learned potential and then loosely by DFT, which in a few left the potential's cell as it was.", "Without spin–orbit coupling, which lowers free atoms of Tl, Pb, Bi and Po, the cohesive energy is too high.", "The states at the Fermi level are averaged over about 0.1 eV.", "The formation energy is relative to bcc Rb, hcp Tl and F₂ molecules."], "caution": "Some of these results are doubtful; see the notes after them.", "structure": {"cell": {"a": 8.799}, "sites": [["Rb", "2a", 0, 0, 0], ["Tl", "8c", 0.25, 0.25, 0.25], ["F", "24h", 0, 0.2397, 0.2397]], "relaxed_in": "r²SCAN", "before_relaxation": {"source": "a calculated one from the Alexandria database", "space_group": "Im-3", "cell": {"a": 8.889}, "sites": [["Rb", "2a", 0, 0, 0], ["Tl", "8c", 0.25, 0.25, 0.25], ["F", "24g", 0, 0.226, 0.2539]]}}, "values": {"formation_energy_eV_per_atom": -2.095, "energy_above_hull_meV_per_atom": 67, "cohesive_energy_eV_per_atom": 3.25, "band_gap_eV": 0.0, "states_at_fermi_level_per_eV_per_atom": 0.07, "unenhanced_sommerfeld_coefficient_mJ_per_K2_per_mol_of_atoms": 0.15, "density_g_per_cm3": 5.51, "volume_Å3_per_atom": 20.04, "magnetic_order": "none", "formation_energy_with_spin_orbit_eV_per_atom": -2.061, "band_gap_with_spin_orbit_eV": 0.0, "states_at_fermi_level_with_spin_orbit_per_eV_per_atom": 0.07, "dimensions_of_bonding": 3, "is_polar": false, "nearest_neighbours_Å": {"Tl–F": 2.2, "Rb–F": 2.98}, "neighbours": {"Rb": "12 F at 2.98 Å [RbF₁₂ cuboctahedron]", "Tl": "6 F at 2.20 Å [TlF₆ octahedron, angles 85 to 95°]", "F": "2 Tl at 2.20 Å (173° apart) and 1 Rb at 2.98 Å"}, "shortest_distances_of_other_pairs_Å": {"Rb–Tl": 3.81}, "lowest_mixture_of_other_formulas": [{"formula": "RbTl3F10", "space_group": "P6_3mc", "share_of_atoms": 0.824, "formation_energy_eV_per_atom": -2.193, "structure_is_by_analogy": true}, {"formula": "TlF2", "space_group": "C2/c", "share_of_atoms": 0.176, "formation_energy_eV_per_atom": -2.018, "structure_is_from": "OQMD"}], "energy_above_that_mixture_meV_per_atom": 67}, "notes_on_the_results": {"notes": ["The crystal's relaxation began in space group Im-3 with 17 atoms in the primitive cell, and ended within 0.03 Å of the higher symmetry of space group Im-3m.", "Through its 6 F, Tl shares corners with 6 Tl (Tl–F–Tl 173°). That count leaves out Rb.", "Another structure of this formula, one from Alexandria in space group Im-3, is level with the crystal, and has nearly the same volume.", "No moments survive from a start with parallel spins.", "Its Fermi level lies about 1.8 eV above a gap of about 1.3 eV, with 1 electron between them for every 17 atoms.", "In our runs, under 1% of the halogen-rich crystals that began from a measured structure were metals without moments. So the real crystal may distort, split its valences or take moments, and have a gap, though HSE06 seldom opened one in such a metal's own structure."]}, "run_times": {"relaxation_and_ground_state": ["The learned potential PET-MAD, first guess at the structure, which DFT may not use (17 atoms): 9 s on 4 vCPUs (AMD EPYC).", "Our DFT code, r²SCAN single point, 3 runs (17 atoms): from 6 s (4×4×4 k-mesh, spin-polarised, light settings) to 11 s (3×3×3 k-mesh, spin-polarised) on 4 vCPUs, summing to 27 s.", "Our DFT code, r²SCAN relaxation, 3 runs (17 atoms): from 8 s (5×5×5 k-mesh, 2 steps) to 14 s (9×9×9 k-mesh, 2 steps) on 16 vCPUs (Intel Xeon), summing to 32 s.", "Our DFT code, r²SCAN single point with band energies (17 atoms, 5×5×5 k-mesh, bands at 59 k-points): 10 s on 16 vCPUs (Intel Xeon).", "Our DFT code, r²SCAN single point with density of states (17 atoms, 4×4×4 k-mesh, 8×8×8 k-mesh for the density of states): 9 s on 16 vCPUs (Intel Xeon).", "Our DFT code, r²SCAN+SOC single point with density of states (17 atoms, 4×4×4 k-mesh, 8×8×8 k-mesh for the density of states): 22 s on 16 vCPUs (Intel Xeon).", "Together these used 22 vCPU-minutes."]}}